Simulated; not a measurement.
{"material": "amorphous SiO₂/largely crystalline HfO₂ with an oxide layer of 75% Y and 25% Li", "family": "dipole layers between amorphous silica and largely crystalline hafnia", "design": {"dopant": "Li", "codopant": "Y", "share": 75}, "added_cations_1e14_per_cm2": {"Li": 1.81, "Y": 5.44}, "method": "Learned potentials made this structure. NEP89 quenched the two films, and PET-MAD relaxed them, and then, with every mass set to 25 u, melted the middle of the stack at 5000 K, held it at 3200 K for 4.5 ps, cooled it to 1400 K in 9 ps and then to 100 K, and relaxed it. r²SCAN at 500 eV (PAW, Γ point, dipole correction) then relaxed it for up to 12 steps, towards 0.12 eV/Å. Atoms tagged 0 stayed where the potentials put them, and those tagged 2 moved as one body. The undoped stacks' and crystalline oxides' values were calculated beforehand in the DFT code, with the same PAW files. A threshold shift is the vacuum step of a blank, which is the same stack with a layer of HfO₂, less this stack's.", "check_against_measurements": "This method missed its check: for six elements, differences between mean shifts were 0.32 V off, where 0.25 was allowed and predicting no change gives 0.44. That supports a large change's direction, and not its size. The other quantities are unchecked. No measured shift was compared for Li. Measured with Y alone, in other stacks: −0.14 V for 0.1 nm of its oxide, and −0.22 V for 0.7 nm (Zheng et al., IEEE Transactions on Electron Devices, 2022).", "limits": "There is no silicon channel, gate metal or fixed charge, and the layer was put at the interface by hand. The potentials have no explicit long-range electrostatics. PET-MAD's energies favour large dipoles more than r²SCAN's do, so it probably exaggerates differences between layers. The slab's free faces can set its gap. The melt's height is fixed by an assumed volume for each oxide, which the added thickness mostly repeats.", "note": "This is one small glass. Its step scatters from glass to glass by 0.6 to 1.2 V, depending on the layer, so only the mean of many is a prediction. A state's shares are as the DFT code divides it among the atoms, and another division would give other shares.", "zero_of_the_shifts": "The blank only adds HfO₂ to HfO₂, which should shift nothing, yet its vacuum step lies 0.26 ± 0.05 V from that of the stack with no layer, for an unknown cause. So the zero of these shifts is unsure by about that much, and those from the blank were mostly more negative than the measured ones.", "threshold_shift_of_all_cells_V": {"mean": -0.529, "standard_error": 0.073, "cells": 128, "mean_from_the_stack_with_no_layer": -0.265}, "r2SCAN": {"vacuum_step_hafnia_less_silica_eV": -0.714, "slab_gap_eV": 4.554, "highest_filled_state_shares": {"O": 0.95, "Si": 0.0, "Hf": 0.04, "Li": 0.0, "Y": 0.0}, "lowest_empty_state_shares": {"O": 0.45, "Si": 0.02, "Hf": 0.51, "Li": 0.01, "Y": 0.02}, "threshold_shift_V": -0.302, "largest_force_left_eV_per_angstrom": 0.109, "dopants": {"Li": {"effective_coordination_number": 1.8, "oxygen_bond_angstrom": 1.839, "share_of_its_oxygens_on_Si": 1.0, "share_of_its_oxygens_on_Hf": 0.0}, "Y": {"effective_coordination_number": 5.5, "oxygen_bond_angstrom": 2.278, "share_of_its_oxygens_on_Si": 0.56, "share_of_its_oxygens_on_Hf": 0.59}}, "Si_O_Si_bridges": 40, "oxygens_on_one_Si": 16, "O_O_bonds": 0}, "structure_from_the_learned_potentials": {"cell_angstrom": [10.5, 10.5, 29.0], "elements": "O Si O O O Si Si Si Si O O Si O O O O Si O O O O O O Si O Si O O O O O Si O O O O Si O O Si O O Si O Si Si O O O Si Si Si Si O Si Si O Si O O O Si Si O O O O O O O O O O Hf O O O Hf Hf Hf O O O Hf O O O O Hf Hf Hf Hf O Hf Hf O O O O O Hf Hf O O O Hf Hf Hf O O O O O O O Hf O O O O O O O Hf O O Hf Hf Hf O O Hf O O O O Hf O O O O O O Hf Li Y O Y O Li O O Y O O Y O Y O O Y O", "tags": "100111011111110000011000110101110111101010111000010100011101000001110001222211122121211111112122112221212221222211121112211212122111221122112212111111111111111111", "positions_angstrom": [[3.118, 8.923, 11.652], [4.524, 10.298, 5.955], [1.972, 4.996, 6.501], [3.002, 0.031, 9.608], [1.19, 3.788, 9.846], [3.17, 1.585, 12.037], [3.104, 3.962, 7.072], [9.785, 6.149, 12.062], [4.64, 9.506, 11.618], [0.964, 8.895, 10.17], [9.312, 10.044, 16.219], [0.189, 0.404, 16.285], [1.825, 0.671, 11.685], [7.474, 2.702, 10.352], [4.598, 0.019, 7.593], [3.506, 0.895, 5.292], [0.924, 6.164, 6.967], [7.426, 4.479, 6.348], [9.435, 8.549, 8.665], [9.615, 4.645, 11.478], [5.564, 8.642, 12.612], [1.912, 10.171, 6.897], [0.801, 6.593, 8.536], [9.848, 1.529, 6.3], [8.96, 6.556, 13.373], [6.623, 3.12, 15.484], [3.828, 8.836, 5.731], [7.989, 0.947, 12.322], [4.62, 3.964, 6.404], [2.787, 4.974, 13.981], [2.939, 5.258, 11.165], [0.04, 7.719, 9.496], [3.237, 8.404, 8.25], [4.558, 0.629, 11.927], [6.535, 2.147, 14.19], [1.246, 3.639, 12.388], [2.09, 9.85, 10.768], [7.57, 10.186, 7.549], [8.108, 2.649, 16.09], [2.565, 8.672, 6.775], [0.094, 1.43, 17.608], [9.697, 3.078, 6.706], [8.463, 1.501, 10.898], [5.267, 7.296, 14.958], [2.109, 5.109, 12.556], [2.15, 1.126, 6.175], [9.974, 0.565, 7.613], [9.91, 5.659, 6.583], [6.497, 2.114, 6.936], [2.805, 4.056, 10.031], [7.138, 0.727, 6.365], [5.596, 8.776, 14.322], [8.919, 4.444, 7.054], [8.658, 4.427, 8.673], [4.135, 9.626, 8.878], [7.32, 4.248, 9.66], [5.193, 9.237, 10.067], [0.187, 3.517, 11.084], [6.092, 4.233, 8.551], [10.491, 1.314, 14.868], [2.488, 2.455, 7.071], [8.942, 10.105, 8.431], [6.124, 3.7, 7.007], [1.508, 7.546, 6.293], [8.492, 1.073, 5.52], [7.036, 5.384, 10.703], [8.605, 0.254, 9.866], [9.747, 7.094, 10.758], [3.309, 4.565, 8.537], [6.03, 0.002, 5.419], [0.724, 1.404, 5.442], [3.412, 2.749, 10.864], [3.634, 2.757, 21.89], [5.384, 3.874, 22.171], [0.137, 5.284, 21.689], [5.377, 5.245, 23.64], [6.983, 6.95, 17.674], [7.167, 0.286, 19.628], [7.201, 5.578, 19.486], [7.137, 1.291, 23.281], [7.135, 0.034, 21.699], [0.134, 9.094, 18.224], [1.883, 10.495, 23.653], [5.373, 2.831, 18.461], [7.132, 8.008, 21.882], [5.39, 9.384, 20.078], [3.587, 4.292, 17.955], [1.993, 9.421, 20.022], [1.197, 2.894, 14.503], [3.606, 0.256, 19.6], [0.147, 5.401, 19.59], [1.878, 2.899, 18.254], [3.622, 5.285, 21.69], [8.752, 2.833, 18.163], [8.888, 3.873, 22.174], [8.881, 5.248, 23.641], [5.47, 6.696, 19.84], [7.042, 1.679, 18.191], [8.89, 10.495, 23.651], [5.385, 10.496, 23.654], [5.382, 9.126, 22.181], [3.628, 5.599, 19.507], [3.631, 0.033, 21.697], [3.963, 9.573, 17.917], [0.137, 2.758, 21.892], [3.628, 6.536, 23.275], [1.885, 3.875, 22.178], [0.146, 0.101, 19.586], [0.136, 0.035, 21.693], [0.13, 8.009, 21.885], [5.388, 2.438, 23.7], [1.877, 7.688, 23.704], [8.836, 4.162, 20.006], [4.628, 9.946, 14.768], [1.755, 1.419, 19.646], [3.636, 1.288, 23.281], [3.633, 1.685, 18.07], [1.752, 6.567, 19.206], [5.312, 4.188, 20.011], [1.887, 2.438, 23.708], [5.382, 7.685, 23.703], [6.395, 4.728, 15.275], [9.048, 6.663, 19.243], [7.129, 6.538, 23.27], [1.936, 4.133, 20.008], [7.127, 5.284, 21.685], [5.474, 8.18, 18.432], [8.882, 9.126, 22.177], [0.136, 1.287, 23.281], [5.33, 1.395, 19.931], [4.009, 6.881, 17.812], [8.801, 8.305, 17.933], [7.138, 2.759, 21.887], [8.878, 7.688, 23.702], [9.324, 7.167, 16.326], [2.178, 2.746, 16.17], [1.88, 9.126, 22.178], [3.63, 8.009, 21.891], [9.011, 1.412, 19.644], [1.686, 10.268, 16.263], [1.881, 5.246, 23.651], [8.886, 2.438, 23.708], [8.825, 9.389, 20.022], [0.13, 6.54, 23.274], [6.249, 1.818, 12.436], [7.445, 6.65, 15.3], [7.099, 9.458, 18.06], [0.333, 6.409, 14.961], [7.102, 4.176, 18.098], [6.488, 6.947, 11.211], [0.101, 4.035, 18.082], [0.046, 4.358, 14.901], [3.68, 0.984, 15.89], [5.299, 2.644, 16.359], [2.117, 6.919, 15.968], [2.132, 8.291, 17.685], [0.898, 6.237, 12.62], [8.156, 0.665, 14.573], [2.996, 1.993, 13.594], [7.164, 9.011, 14.675], [3.918, 5.685, 15.885], [9.983, 2.106, 11.008]]}, "structure_after_r2SCAN": {"cell_angstrom": [10.5, 10.5, 29.0], "elements": "O Si O O O Si Si Si Si O O Si O O O O Si O O O O O O Si O Si O O O O O Si O O O O Si O O Si O O Si O Si Si O O O Si Si Si Si O Si Si O Si O O O Si Si O O O O O O O O O O Hf O O O Hf Hf Hf O O O Hf O O O O Hf Hf Hf Hf O Hf Hf O O O O O Hf Hf O O O Hf Hf Hf O O O O O O O Hf O O O O O O O Hf O O Hf Hf Hf O O Hf O O O O Hf O O O O O O Hf Li Y O Y O Li O O Y O O Y O Y O O Y O", "tags": "100111011111110000011000110101110111101010111000010100011101000001110001222211122121211111112122112221212221222211121112211212122111221122112212111111111111111111", "positions_angstrom": [[3.201, 8.93, 11.643], [4.524, 10.298, 5.955], [1.972, 4.996, 6.501], [2.989, 0.014, 9.598], [1.187, 3.841, 9.786], [3.224, 1.601, 11.967], [3.104, 3.962, 7.072], [9.801, 6.173, 12.001], [4.716, 9.546, 11.566], [0.985, 8.86, 10.218], [9.494, 10.251, 16.06], [0.368, 0.624, 16.081], [1.877, 0.656, 11.706], [7.494, 2.721, 10.345], [4.598, 0.019, 7.593], [3.506, 0.895, 5.292], [0.924, 6.164, 6.967], [7.426, 4.479, 6.348], [9.435, 8.549, 8.665], [9.623, 4.651, 11.474], [5.705, 8.712, 12.515], [1.912, 10.171, 6.897], [0.801, 6.593, 8.536], [9.848, 1.529, 6.3], [9.023, 6.648, 13.302], [6.782, 3.365, 15.243], [3.828, 8.836, 5.731], [8.047, 0.961, 12.26], [4.62, 3.964, 6.404], [2.865, 5.114, 13.842], [3.007, 5.299, 11.062], [0.047, 7.725, 9.488], [3.237, 8.404, 8.25], [4.615, 0.67, 11.822], [6.684, 2.369, 13.978], [1.314, 3.73, 12.29], [2.12, 9.831, 10.79], [7.57, 10.186, 7.549], [8.273, 2.931, 15.85], [2.565, 8.672, 6.775], [0.297, 1.68, 17.371], [9.697, 3.078, 6.706], [8.515, 1.529, 10.854], [5.424, 7.497, 14.866], [2.161, 5.21, 12.434], [2.15, 1.126, 6.175], [9.974, 0.565, 7.613], [9.91, 5.659, 6.583], [6.497, 2.114, 6.936], [2.805, 4.062, 9.995], [7.138, 0.727, 6.365], [5.775, 8.947, 14.206], [8.919, 4.444, 7.054], [8.658, 4.427, 8.673], [4.135, 9.626, 8.878], [7.321, 4.264, 9.658], [5.231, 9.253, 10.014], [0.208, 3.558, 11.037], [6.092, 4.233, 8.551], [10.613, 1.514, 14.673], [2.488, 2.455, 7.071], [8.942, 10.105, 8.431], [6.124, 3.7, 7.007], [1.508, 7.546, 6.293], [8.492, 1.073, 5.52], [7.047, 5.398, 10.701], [8.626, 0.269, 9.848], [9.693, 7.084, 10.687], [3.309, 4.565, 8.537], [6.03, 0.002, 5.419], [0.724, 1.404, 5.442], [3.407, 2.738, 10.769], [3.861, 3.073, 21.627], [5.611, 4.19, 21.908], [0.364, 5.6, 21.426], [5.604, 5.561, 23.377], [7.198, 7.232, 17.471], [7.385, 0.584, 19.371], [7.416, 5.883, 19.238], [7.364, 1.607, 23.018], [7.361, 0.35, 21.436], [0.364, 9.361, 18.004], [2.11, 10.81, 23.39], [5.589, 3.122, 18.23], [7.358, 8.324, 21.619], [5.602, 9.691, 19.812], [3.805, 4.579, 17.714], [2.23, 9.716, 19.754], [1.328, 3.095, 14.388], [3.829, 0.542, 19.351], [0.361, 5.702, 19.337], [2.098, 3.19, 18.045], [3.849, 5.601, 21.427], [8.965, 3.138, 17.918], [9.114, 4.188, 21.911], [9.107, 5.563, 23.378], [5.682, 7.014, 19.609], [7.262, 1.983, 17.954], [9.116, 10.811, 23.388], [5.611, 10.811, 23.391], [5.608, 9.441, 21.918], [3.849, 5.905, 19.267], [3.858, 0.349, 21.434], [4.18, 9.878, 17.638], [0.363, 3.074, 21.629], [3.854, 6.852, 23.012], [2.111, 4.191, 21.915], [0.366, 0.395, 19.332], [0.362, 0.351, 21.43], [0.357, 8.325, 21.622], [5.615, 2.754, 23.438], [2.103, 8.004, 23.442], [9.051, 4.458, 19.742], [4.832, 10.156, 14.583], [1.959, 1.714, 19.419], [3.862, 1.604, 23.018], [3.842, 1.98, 17.866], [1.969, 6.859, 18.963], [5.54, 4.504, 19.751], [2.114, 2.753, 23.445], [5.609, 8.001, 23.44], [6.508, 4.956, 15.026], [9.274, 6.955, 19.007], [7.356, 6.854, 23.007], [2.163, 4.437, 19.759], [7.354, 5.6, 21.422], [5.68, 8.473, 18.179], [9.109, 9.442, 21.914], [0.363, 1.602, 23.018], [5.554, 1.698, 19.691], [4.216, 7.164, 17.586], [9.017, 8.617, 17.69], [7.365, 3.075, 21.624], [9.104, 8.004, 23.439], [9.521, 7.401, 16.137], [2.395, 3.001, 15.987], [2.107, 9.442, 21.915], [3.856, 8.324, 21.628], [9.232, 1.71, 19.387], [1.868, 10.504, 16.025], [2.108, 5.562, 23.388], [9.112, 2.754, 23.445], [9.038, 9.69, 19.755], [0.357, 6.856, 23.012], [6.338, 1.96, 12.263], [7.609, 6.832, 15.175], [7.3, 9.756, 17.802], [0.501, 6.603, 14.82], [7.316, 4.485, 17.839], [6.545, 6.973, 11.277], [0.323, 4.32, 17.839], [0.179, 4.553, 14.775], [3.873, 1.197, 15.717], [5.488, 2.878, 16.146], [2.288, 7.124, 15.78], [2.346, 8.564, 17.445], [0.941, 6.316, 12.457], [8.262, 0.848, 14.453], [3.111, 2.104, 13.491], [7.342, 9.176, 14.543], [4.072, 5.876, 15.711], [10.032, 2.135, 10.948]]}, "run_times": ["melt and quench of 2 cells with the learned potential PET-MAD, 64 runs (162 atoms): 1,920 to 5,790 s each on 4 vCPUs (AMD EPYC, Intel Xeon).", "r²SCAN relaxation, 128 runs (162 atoms): 92 to 1,271 s each on 16 vCPUs (AMD EPYC, Intel Xeon).", "HSE06 single point, 4 runs (162 atoms): 438 to 804 s each on 16 vCPUs (AMD EPYC, Intel Xeon)."]}